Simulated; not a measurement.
{"formula": "Sb2O3", "space_group": "Pccn", "property": "spin–orbit splittings at the band edges", "method": {"name": "r²SCAN with spin–orbit coupling", "program": "dft", "known_error": "In our tests on 11 semiconductors with no atom heavier than tellurium, r²SCAN's split-off energies were typically 5% under the measured ones (in Carrier and Wei, arXiv:cond-mat/0403409), while its gaps are usually too narrow, and its spin splittings have had only one test against measurement (Sakano et al., arXiv:1205.3005)."}, "notes": ["The bands, and so the gap, were made self-consistent with spin–orbit coupling, with no atom moved.", "The crystal has an inversion, which with time reversal keeps every level twofold, so no band's spins are split.", "The remaining notes are on the crystal's structure and ground state.", "The gap in r²SCAN is typically 20 to 30% too narrow, by our tests."], "values": {"r²SCAN_gap_without_the_coupling_eV": 2.66, "r²SCAN_gap_with_the_coupling_eV": 2.65, "valence_top_at": "Γ", "conduction_bottom_at": "Γ", "valence_spin_splitting_meV": 0, "valence_spin_splitting_coefficient_α_eV_Å": 0, "conduction_spin_splitting_meV": 0, "conduction_spin_splitting_coefficient_α_eV_Å": 0}, "measured": ["Measured: band gap 3.32 eV (powder, UV-Vis diffuse reflectance).", "Measured: optical gap 3.3 eV (orthorhombic)."], "structure": {"cell": {"a": 5.029, "b": 12.519, "c": 5.438}, "sites": [["Sb", "8e", 0.0465, 0.1274, 0.1786], ["O", "4c", 0.25, 0.25, 0.0247], ["O", "8e", 0.152, 0.0592, 0.8567]], "relaxed_in": "r²SCAN", "starting_structure": "a measured one from the Crystallography Open Database"}, "ground_state": {"method": "r²SCAN", "program": "dft", "energy_above_hull_meV_per_atom": 0, "magnetic_order": "none"}, "notes_on_the_results": {"notes": ["Without the coupling, neither edge is a threefold level that lies clear of the other bands, so no split-off energy is given."]}, "run_times": {"this_property": ["r²SCAN+SOC single point with band energies (20 atoms, 36 k-points, with a search for the band edges over many further k-points): 18 s on 16 vCPUs (AMD EPYC)."]}}